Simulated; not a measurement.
{"material": "amorphous SiO₂/largely crystalline HfO₂ with an oxide layer of 50% Dy and 50% In, at 3.6×10¹⁴ cations/cm²", "family": "thinner and thicker dipole layers between amorphous silica and largely crystalline hafnia", "design": {"dopant": "Dy", "codopant": "In", "share": 50, "cations": 4}, "added_cations_1e14_per_cm2": {"Dy": 1.81, "In": 1.81}, "method": "Learned potentials made this structure. NEP89 quenched the two films, and PET-MAD relaxed them, and then, with every mass set to 25 u, melted the middle of the stack at 5000 K, held it at 3200 K for 4.5 ps, cooled it to 1400 K in 9 ps and then to 100 K, and relaxed it. r²SCAN in our DFT code at 500 eV (PAW, Γ point, dipole correction) then relaxed it for up to 12 steps, towards 0.12 eV/Å. Atoms tagged 0 stayed where the potentials put them, and those tagged 2 moved as one body. The undoped stacks' and crystalline oxides' values were calculated beforehand in our DFT code, with the same PAW files. A threshold shift is the vacuum step of a blank, which is the same stack with a layer of HfO₂, less this stack's. The learned potential is poor for open 4f shells, so it melted Y in place of Dy, and only the DFT relaxation tells the two apart. There Dy is trivalent, with its 4f electrons held in the core, so their levels are left out of the gap. The blank's layer has as many cations as this one. What HSE06 adds to the blank is taken from a blank with eight. No cell was tested for whether bonds still join the silica to the hafnia.", "check_against_measurements": "At this dose the method failed its check. With La, Al and Y, mean shifts from the blank were 0.165 V off, where predicting no shift gives 0.166, though the three came out in the measured order. From the stack with no layer, which wasn't the check's zero, they were 0.05 V off. The measured values were interpolated or scaled from other doses, and the other elements and quantities are unchecked at this one. Measured with Dy alone, in other stacks: about −0.25 V from a 1 nm cap, of which an unknown share reached the interface (Van Elshocht et al., Journal of Vacuum Science and Technology B 27, 209, 2009). No measured shift was compared for In.", "limits": "There is no silicon channel, gate metal or fixed charge, and the layer was put at the interface by hand. The potentials have no explicit long-range electrostatics. PET-MAD's energies favour large dipoles more than r²SCAN's do, so it probably exaggerates differences between layers. The slab's free faces can set its gap. The melt's height is fixed by an assumed volume for each oxide, which the added thickness mostly repeats.", "note": "This is one small glass. Its step scatters from glass to glass by 0.6 to 1.2 V, depending on the layer, so only the mean of many is a prediction. A state's shares are as our DFT code divides it among the atoms, and another division would give other shares.", "caution": "Some of these results are doubtful; see the notes after them.", "zero_of_the_shifts": "The blank only adds HfO₂ to HfO₂, which should shift nothing, yet its vacuum step lies 0.21 ± 0.05 V from that of the stack with no layer, for an unknown cause. So the zero of these shifts is unsure by about that much, and those from the blank were mostly more negative than the measured ones. This layer's mean shift is negative from the blank and positive from the stack with no layer, so the calculation doesn't show which way it moves a threshold.", "threshold_shift_of_all_cells_V": {"mean": -0.118, "standard_error": 0.064, "cells": 128, "mean_from_the_stack_with_no_layer": 0.095}, "r2SCAN": {"vacuum_step_hafnia_less_silica_eV": -0.135, "slab_gap_eV": 2.389, "highest_filled_state_shares": {"O": 0.96, "Si": 0.0, "Hf": 0.04, "In": 0.0, "Dy": 0.0}, "lowest_empty_state_shares": {"O": 0.48, "Si": 0.0, "Hf": 0.09, "In": 0.43, "Dy": 0.0}, "threshold_shift_V": -0.824, "largest_force_left_eV_per_angstrom": 0.102, "dopants": {"Dy": {"effective_coordination_number": 5.62, "oxygen_bond_angstrom": 2.298, "share_of_its_oxygens_on_Si": 0.77, "share_of_its_oxygens_on_Hf": 0.46}, "In": {"effective_coordination_number": 3.43, "oxygen_bond_angstrom": 2.07, "share_of_its_oxygens_on_Si": 0.62, "share_of_its_oxygens_on_Hf": 0.38}}, "Si_O_Si_bridges": 39, "oxygens_on_one_Si": 17, "O_O_bonds": 0}, "structure_from_the_learned_potentials": {"cell_angstrom": [10.5, 10.5, 28.0], "elements": "O O O Si O O Si Si O O O O O O Si O O Si Si O O O Si O O Si Si Si Si O O O Si Si O O O O O O O O O Si O Si O O O O O O Si Si Si O Si O Si O Si O O Si O Si Si O O O O O O O Hf O O O Hf O O O Hf O O O O Hf Hf Hf O Hf Hf Hf O Hf Hf O Hf O Hf Hf O O O Hf Hf O O O O O Hf O O O Hf O O O Hf Hf O Hf O Hf Hf O O O O O O O O O Hf O O O O O O O In O O O In O O Dy Dy O", "tags": "0010101110110011100001100000111101010111100011001100110001111111000011002121222112111212221121211121112122122111121222122221211111122211222212121111111111", "positions_angstrom": [[1.993, 1.491, 8.928], [4.124, 2.274, 7.531], [1.647, 8.941, 12.449], [9.264, 4.665, 6.007], [8.616, 9.166, 10.381], [5.684, 2.677, 5.5], [4.603, 10.121, 9.57], [4.435, 6.082, 12.181], [7.852, 1.091, 10.125], [8.797, 4.752, 7.562], [7.716, 6.004, 11.383], [1.053, 5.691, 9.654], [2.145, 7.383, 7.992], [10.11, 0.345, 8.684], [6.792, 4.765, 11.057], [9.58, 1.893, 12.029], [3.296, 3.359, 9.928], [0.971, 0.713, 7.921], [4.201, 2.12, 5.926], [4.209, 0.537, 5.564], [8.827, 8.846, 6.017], [4.653, 1.933, 14.238], [8.722, 10.244, 9.264], [0.707, 1.694, 6.638], [6.186, 9.282, 5.996], [2.077, 8.446, 6.759], [9.853, 7.606, 6.327], [4.667, 9.713, 6.384], [3.914, 0.473, 14.062], [9.525, 8.138, 12.758], [5.585, 9.351, 16.545], [6.721, 4.52, 9.418], [0.854, 7.152, 8.956], [8.57, 2.445, 10.952], [7.365, 2.613, 7.631], [5.338, 7.37, 12.263], [4.688, 10.034, 7.973], [3.257, 9.603, 10.282], [0.903, 6.448, 12.234], [0.597, 8.109, 10.275], [3.378, 0.541, 12.479], [10.065, 7.369, 7.953], [2.804, 2.816, 5.353], [7.881, 3.848, 8.548], [5.07, 1.151, 10.065], [6.273, 9.564, 15.091], [1.689, 9.894, 7.364], [1.978, 3.761, 7.63], [1.644, 4.24, 11.93], [3.763, 5.534, 13.58], [3.549, 8.567, 6.083], [7.71, 10.076, 8.02], [2.347, 10.103, 11.57], [1.78, 5.602, 11.103], [2.926, 2.761, 8.498], [8.186, 3.61, 5.334], [1.425, 3.113, 6.244], [5.971, 9.513, 10.37], [10.056, 1.889, 13.654], [6.669, 0.76, 12.351], [6.385, 0.56, 10.822], [9.006, 3.281, 9.652], [5.009, 9.772, 14.066], [0.412, 7.977, 11.93], [9.304, 6.249, 5.59], [7.235, 2.443, 6.008], [7.643, 9.903, 6.41], [7.726, 0.898, 5.718], [7.369, 3.284, 11.676], [3.242, 6.258, 11.065], [0.268, 4.088, 5.674], [0.856, 7.983, 5.775], [8.31, 4.826, 22.613], [1.399, 3.353, 18.281], [1.766, 3.073, 22.237], [1.202, 9.626, 17.484], [8.308, 1.327, 22.609], [0.295, 10.074, 20.852], [9.681, 8.324, 21.139], [5.342, 1.344, 18.885], [2.644, 4.501, 15.721], [0.293, 3.076, 20.85], [5.971, 9.917, 18.407], [6.521, 3.943, 14.717], [8.46, 6.349, 16.49], [3.018, 10.081, 20.654], [5.127, 6.131, 16.321], [1.767, 10.074, 22.24], [1.767, 6.573, 22.233], [7.018, 6.574, 22.241], [9.634, 8.167, 18.986], [6.702, 2.007, 13.956], [4.433, 8.326, 21.136], [9.545, 9.95, 18.099], [3.061, 8.326, 22.606], [9.941, 3.204, 18.164], [5.144, 6.585, 18.238], [6.73, 5.286, 18.583], [7.014, 3.073, 22.238], [7.02, 0.525, 15.128], [6.039, 3.248, 18.414], [8.431, 4.381, 15.595], [0.618, 1.325, 22.666], [6.741, 7.886, 18.56], [3.061, 4.823, 22.604], [9.681, 1.324, 21.138], [9.17, 7.572, 14.9], [5.87, 8.328, 22.666], [5.543, 3.073, 20.848], [7.789, 3.236, 17.355], [9.88, 1.304, 18.891], [8.703, 2.612, 14.306], [0.93, 9.674, 15.387], [3.019, 6.576, 20.65], [4.437, 4.734, 19.041], [5.545, 6.576, 20.851], [4.428, 1.323, 21.138], [0.62, 4.827, 22.663], [9.554, 4.966, 19.01], [8.269, 10.074, 20.655], [7.016, 10.074, 22.238], [9.679, 4.825, 21.139], [8.311, 8.324, 22.611], [4.638, 4.637, 15.189], [0.62, 8.322, 22.664], [2.856, 4.408, 17.708], [8.311, 6.559, 18.53], [2.685, 0.083, 15.01], [4.684, 3.436, 16.955], [0.703, 7.782, 14.913], [1.235, 0.674, 11.193], [8.267, 6.574, 20.655], [0.295, 6.574, 20.844], [5.869, 4.824, 22.663], [0.861, 2.791, 13.762], [9.487, 9.22, 16.2], [4.432, 4.824, 21.134], [5.867, 1.324, 22.664], [3.014, 3.07, 20.651], [3.06, 1.326, 22.614], [7.295, 8.437, 14.431], [8.265, 3.078, 20.654], [9.438, 5.595, 14.285], [5.547, 10.075, 20.845], [2.286, 8.281, 18.543], [7.705, 10.492, 17.916], [4.324, 8.444, 18.955], [10.178, 3.816, 16.274], [2.231, 2.409, 11.42], [10.336, 0.419, 14.242], [2.822, 6.435, 17.868], [1.112, 4.904, 14.154], [7.342, 8.045, 11.899], [5.321, 4.782, 11.687]]}, "structure_after_r2SCAN": {"cell_angstrom": [10.5, 10.5, 28.0], "elements": "O O O Si O O Si Si O O O O O O Si O O Si Si O O O Si O O Si Si Si Si O O O Si Si O O O O O O O O O Si O Si O O O O O O Si Si Si O Si O Si O Si O O Si O Si Si O O O O O O O Hf O O O Hf O O O Hf O O O O Hf Hf Hf O Hf Hf Hf O Hf Hf O Hf O Hf Hf O O O Hf Hf O O O O O Hf O O O Hf O O O Hf Hf O Hf O Hf Hf O O O O O O O O O Hf O O O O O O O In O O O In O O Dy Dy O", "tags": "0010101110110011100001100000111101010111100011001100110001111111000011002121222112111212221121211121112122122111121222122221211111122211222212121111111111", "positions_angstrom": [[1.993, 1.491, 8.928], [4.124, 2.274, 7.531], [1.754, 8.951, 12.447], [9.264, 4.665, 6.007], [8.634, 9.167, 10.368], [5.684, 2.677, 5.5], [4.646, 10.123, 9.564], [4.493, 6.09, 12.119], [7.887, 1.098, 10.079], [8.797, 4.752, 7.562], [7.781, 6.023, 11.362], [1.062, 5.696, 9.638], [2.145, 7.383, 7.992], [10.11, 0.345, 8.684], [6.872, 4.767, 11.071], [9.675, 1.844, 11.936], [3.308, 3.337, 9.931], [0.971, 0.713, 7.921], [4.201, 2.12, 5.926], [4.209, 0.537, 5.564], [8.827, 8.846, 6.017], [4.822, 1.947, 14.147], [8.73, 10.243, 9.255], [0.707, 1.694, 6.638], [6.186, 9.282, 5.996], [2.077, 8.446, 6.759], [9.853, 7.606, 6.327], [4.667, 9.713, 6.384], [4.074, 0.49, 13.991], [9.633, 8.154, 12.709], [5.746, 9.31, 16.423], [6.745, 4.522, 9.435], [0.854, 7.152, 8.956], [8.638, 2.431, 10.91], [7.365, 2.613, 7.631], [5.394, 7.375, 12.22], [4.688, 10.034, 7.973], [3.308, 9.587, 10.262], [1.043, 6.489, 12.188], [0.65, 8.142, 10.251], [3.481, 0.56, 12.43], [10.065, 7.369, 7.953], [2.804, 2.816, 5.353], [7.881, 3.848, 8.548], [5.116, 1.156, 10.042], [6.428, 9.556, 14.979], [1.689, 9.894, 7.364], [1.978, 3.761, 7.63], [1.736, 4.287, 11.889], [3.797, 5.553, 13.5], [3.549, 8.567, 6.083], [7.71, 10.076, 8.02], [2.433, 10.115, 11.554], [1.871, 5.626, 11.044], [2.926, 2.761, 8.498], [8.186, 3.61, 5.334], [1.425, 3.113, 6.244], [6.012, 9.512, 10.347], [10.223, 1.828, 13.547], [6.776, 0.752, 12.298], [6.432, 0.559, 10.786], [9.04, 3.276, 9.609], [5.165, 9.785, 13.957], [0.521, 7.998, 11.903], [9.304, 6.249, 5.59], [7.235, 2.443, 6.008], [7.643, 9.903, 6.41], [7.726, 0.898, 5.718], [7.468, 3.284, 11.668], [3.345, 6.253, 10.952], [0.268, 4.088, 5.674], [0.856, 7.983, 5.775], [8.53, 4.824, 22.444], [1.605, 3.292, 18.106], [1.986, 3.071, 22.068], [1.415, 9.557, 17.338], [8.528, 1.324, 22.44], [0.515, 10.072, 20.682], [9.901, 8.321, 20.969], [5.564, 1.338, 18.735], [2.836, 4.422, 15.606], [0.513, 3.073, 20.681], [6.178, 9.902, 18.271], [6.714, 3.953, 14.581], [8.645, 6.33, 16.349], [3.238, 10.079, 20.485], [5.329, 6.09, 16.157], [1.987, 10.072, 22.07], [1.987, 6.57, 22.064], [7.238, 6.571, 22.072], [9.84, 8.158, 18.826], [6.878, 2.009, 13.883], [4.653, 8.324, 20.966], [9.758, 9.948, 17.964], [3.281, 8.324, 22.436], [10.154, 3.201, 17.993], [5.354, 6.571, 18.072], [6.948, 5.277, 18.424], [7.234, 3.071, 22.068], [7.185, 0.507, 15.031], [6.252, 3.239, 18.268], [8.616, 4.382, 15.454], [0.838, 1.322, 22.496], [6.949, 7.874, 18.41], [3.281, 4.821, 22.434], [9.901, 1.322, 20.969], [9.339, 7.554, 14.803], [6.09, 8.325, 22.496], [5.763, 3.07, 20.678], [8.012, 3.239, 17.204], [10.089, 1.302, 18.718], [8.9, 2.567, 14.22], [1.141, 9.594, 15.273], [3.239, 6.573, 20.48], [4.671, 4.709, 18.877], [5.765, 6.573, 20.682], [4.648, 1.321, 20.968], [0.84, 4.824, 22.494], [9.791, 4.967, 18.836], [8.489, 10.072, 20.485], [7.236, 10.072, 22.068], [9.899, 4.822, 20.969], [8.531, 8.322, 22.442], [4.809, 4.607, 15.041], [0.84, 8.319, 22.495], [3.073, 4.348, 17.576], [8.517, 6.551, 18.387], [2.868, 0.088, 14.955], [4.907, 3.408, 16.794], [0.882, 7.69, 14.823], [1.305, 0.658, 11.178], [8.487, 6.572, 20.486], [0.515, 6.571, 20.674], [6.089, 4.822, 22.493], [1.053, 2.72, 13.574], [9.686, 9.212, 16.05], [4.652, 4.822, 20.964], [6.087, 1.321, 22.495], [3.234, 3.067, 20.481], [3.28, 1.323, 22.444], [7.434, 8.425, 14.31], [8.485, 3.075, 20.484], [9.596, 5.583, 14.132], [5.767, 10.073, 20.676], [2.47, 8.205, 18.449], [7.91, 10.447, 17.747], [4.525, 8.422, 18.795], [10.398, 3.835, 16.089], [2.257, 2.414, 11.49], [10.539, 0.376, 14.14], [3.043, 6.384, 17.717], [1.269, 4.898, 14.096], [7.407, 8.062, 11.909], [5.403, 4.775, 11.701]]}, "notes_on_the_results": {"known_limit": "Where our DFT code holds a lanthanide's 4f shell in the core, it uses pslibrary's PAW files with an added f projector. That projector was set by agreement with VASP, so a repeat in VASP isn't wholly independent. "}, "run_times": ["melt and quench of 2 cells with the learned potential PET-MAD, 64 runs (154 atoms): 1,740 to 5,097 s each on 4 vCPUs (AMD EPYC, Intel Xeon).", "r²SCAN relaxation in our DFT code, 128 runs (154 atoms): 79 to 1,364 s each on 16 vCPUs (AMD EPYC, Intel Xeon).", "HSE06 single point in our DFT code, 4 runs (154 atoms): 399 to 471 s each on 16 vCPUs (AMD EPYC)."]}